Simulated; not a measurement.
{"subject": "Segregation of W in place of Al to the Σ3 (111)[1-10] symmetric tilt boundary of RuAl (CsCl type)", "series": ["Guests in place of Al at the Σ3 (111)[1-10] symmetric tilt boundary of RuAl (CsCl type), in which the guest changes", "W in place of Al at the grain boundaries of RuAl (CsCl type), in which the boundary changes"], "method": "Plane-wave PAW r²SCAN, at a cutoff of 450 eV, with no spin–orbit coupling, zero-point energy or entropy. The periodic cell has 112 sites and one guest for every 0.62 nm² of the boundary, 8.4 Å from its images. Its size is fixed, and its second boundary, whose atoms are held, is 12.5 Å away. The learned potential PET-MAD proposed forms at the boundary from 20 starts. r²SCAN relaxed 2 of those forms, mostly the likeliest to be lowest. The perfect crystal, in a cell of 128 sites, was searched likewise. Throughout, the perfect crystal included, the guest replaces one Al atom. It may prefer another sort of site, which isn't compared here. A guest beside a vacancy wasn't tried, and a large one may lie lower there. Relaxations ran to 0.015 eV/Å, looser than the program's default, on 6 k-points with a Gaussian smearing of 0.25 eV. Each energy is a single point on 39 k-points, at a smearing of 0.15 eV, with a search for lower electronic states, extrapolated to no smearing. In those the program solves a few k-points and interpolates to the rest, which isn't its default, and the search's trials take a coarser mesh. The other cells' meshes are about as dense. The other methods are such single points on r²SCAN's lowest structures, scaled to their own volume of RuAl: PBEsol (360 eV, lengths × 0.9975) and RPBE (360 eV, lengths × 1.0131). Neighbours are an element's atoms up to 1.25 times as far as its nearest. A segregation energy is a form's energy less that of the guest's lowest form in the perfect crystal, so a negative one means that the boundary binds it. Whether the guest would dissolve or precipitate isn't tested.", "known_errors": "In our tests on 6 cases in conducting compounds, twice the area moved the lowest segregation energy by 0.03 eV on average (3% of the mean size, and at most 0.05 eV), and the change in the work of separation by 0.02 eV on average (2% of the mean size, and at most 0.03 eV). Harder searches on other potentials found a form over 0.05 eV lower, in the bulk or at the boundary, in 1 of 20 random cases, and on the faces in 1 of 20. The wider cells were of NiAl, RuAl and TiN, the searches were in those, ZrN and TaN, and neither had a silicide or an antisite.", "lab_check": "Too few measurements could be compared to pass or fail our segregation energies in conducting compounds. Against the only one, a loosely measured free energy in NiAl, r²SCAN bound the guest too strongly, by 438% of the measured size.", "clean_boundary": {"method": "r²SCAN", "crystal": "CsCl type", "sigma": 3, "disorientation_deg": 60.0, "energy_J_m2": 1.557, "excess_volume_A": 0.43, "work_of_separation_J_m2": 4.41, "roomiest_hole_radius_A": 2.08, "roomiest_hole_radius_in_the_bulk_A": 1.67, "repeat_in_coincidence_cells": 1, "found_by": "A search of 1,140 trials on interatomic potentials, ranked by the learned PET-MAD, varied the grains' slide, the boundary's number of atoms and its repeat, at the crystal's composition. r²SCAN relaxed the lowest candidates, and this is the lowest of those that ended soundly, or the simplest that ties with it."}, "in_the_perfect_crystal": [{"form": "in place of Al", "r²SCAN": {"site_without_the_guest": {"neighbours": "8 Ru at a mean 2.58 Å and 6 Al at a mean 2.98 Å", "Voronoi_volume_A3": 13.3}, "guest_to_neighbours_A": {"Ru": [2.59, 2.59, 2.59, 2.59, 2.59, 2.59, 2.59, 2.59], "Al": [3.0, 3.0, 3.0, 3.0, 3.0, 3.0]}, "guest_Voronoi_volume_A3": 13.5, "largest_move_of_the_host_A": 0.03, "guest_Bader_charge_e": 0.91, "guest_Hirshfeld_moment_muB": 0.0}, "PBEsol": {"guest_Hirshfeld_moment_muB": 0.0}, "RPBE": {"guest_Hirshfeld_moment_muB": 0.0}}], "at_the_boundary": [{"form": "in place of Al, 2.0 Å from the plane (the tightest site)", "such_places_per_nm2": 12.98, "r²SCAN": {"site_without_the_guest": {"neighbours": "7 Ru at a mean 2.54 Å and 6 Al at a mean 3.08 Å", "Voronoi_volume_A3": 14.4}, "guest_to_neighbours_A": {"Ru": [2.5, 2.56, 2.56, 2.56, 2.58, 2.58, 2.58], "Al": [3.0, 3.0, 3.0, 3.12, 3.12, 3.12]}, "guest_Voronoi_volume_A3": 14.6, "largest_move_of_the_host_A": 0.11, "guest_Bader_charge_e": 0.86, "guest_Hirshfeld_moment_muB": 0.0, "segregation_energy_eV": 0.69}, "PBEsol": {"guest_Hirshfeld_moment_muB": 0.0}, "RPBE": {"guest_Hirshfeld_moment_muB": 0.0}}, {"form": "in place of Al, on the plane (the roomiest site)", "such_places_per_nm2": 6.49, "r²SCAN": {"site_without_the_guest": {"neighbours": "8 Ru at a mean 2.68 Å and 6 Al at a mean 3.12 Å", "Voronoi_volume_A3": 15.8}, "guest_to_neighbours_A": {"Ru": [2.66, 2.66, 2.66, 2.66, 2.67, 2.67, 2.77, 2.77], "Al": [3.11, 3.11, 3.11, 3.11, 3.11, 3.12]}, "guest_Voronoi_volume_A3": 15.9, "largest_move_of_the_host_A": 0.17, "guest_Bader_charge_e": 0.82, "guest_Hirshfeld_moment_muB": 0.0, "segregation_energy_eV": 1.0}}], "lowest_form": {"segregation_energy_eV": {"r²SCAN": 0.69, "PBEsol": 0.61, "RPBE": 0.6}, "agreement": "The methods agree on the sign. In r²SCAN, PBEsol and RPBE the guest prefers the bulk. They span 0.09 eV, or 13% of the largest."}, "cohesion": {"method": "The cell is parted at a weak cut, though not the weakest, by 13 Å of vacuum, with a dipole correction, and relaxed. The change in the work of separation is the guest's energy on the faces less that in its lowest form at the boundary (Rice and Wang's measure), so a positive one strengthens it and a negative one embrittles it. This is ideal brittle parting, with no plasticity, and it matters only as far as the guest gathers there. r²SCAN relaxed 3 of the potential's forms on the faces.", "lab_check": "Too few measurements could be compared to pass or fail our changes to cohesion in conducting compounds. r²SCAN had the right sign for 0 of 2 guests that mechanical tests find to strengthen NiAl's boundaries, or for 2 of 2 with the guest left where the cut finds it. No other compound was checked.", "doubts": ["Some of these results are doubtful; see the notes after them."], "with_the_guest_in_its_lowest_form_on_or_just_under_either_face": {"form": "in place of Al, 2.3 Å beneath the outermost plane of a face that ends in Ru", "r²SCAN": {"site_without_the_guest": {"neighbours": "8 Ru at a mean 2.58 Å and 6 Al at a mean 2.96 Å", "Voronoi_volume_A3": 13.2}, "guest_to_neighbours_A": {"Ru": [2.44, 2.59, 2.59, 2.59, 2.63, 2.64, 2.64, 2.65], "Al": [2.9, 2.91, 2.91, 3.03, 3.03, 3.03]}, "guest_Voronoi_volume_A3": 13.4, "largest_move_of_the_host_A": 0.1, "guest_Bader_charge_e": 0.92, "guest_Hirshfeld_moment_muB": 0.09, "change_in_work_function_eV": 0.06, "segregation_energy_eV": 0.09}, "PBEsol": {"guest_Hirshfeld_moment_muB": 0.02}, "RPBE": {"guest_Hirshfeld_moment_muB": 0.04}, "change_in_work_of_separation_eV_per_guest": {"r²SCAN": -0.6, "PBEsol": -0.86, "RPBE": -0.74}, "at_this_coverage": {"r²SCAN": {"J_m2": -0.16, "percent_of_the_clean_work": -3.5}}, "agreement": "The methods agree on the sign. In r²SCAN, PBEsol and RPBE it lowers the work of this parting, which may not be the easiest. They span 0.26 eV, or 30% of the largest."}, "with_the_guest_left_where_that_cut_finds_it": "That cut misses the guest, which stays 1.5 Å under a face.", "notes_on_the_results": {"doubts": ["In r²SCAN, PBEsol and RPBE, on the faces, the cell without the guest is magnetic, and the guest can change its moments.", "So its faces are metastable, and the value of a guest that disturbs them is unsure by up to about 0.8 eV."]}}, "structure": {"about": "The lowest form at the boundary, relaxed in r²SCAN, in Å, from the guest outwards. The boundary is normal to z.", "cell": [[8.437, 0.0, 0.0], [4.219, 7.307, 0.0], [0.0, 0.0, 24.968]], "atoms": "W 0.00 0.00 0.00; Ru 0.00 0.00 -2.50; Ru -2.13 1.23 -0.71; Ru 2.13 1.23 -0.71; Ru 0.00 -2.46 -0.71; Ru 0.00 2.42 0.89; Ru -2.10 -1.21 0.89; Ru 2.10 -1.21 0.89; Al 0.00 2.46 -1.72; Al 2.13 -1.23 -1.72; Al -2.13 -1.23 -1.72; Al 0.00 -2.43 1.96; Al -2.10 1.22 1.96; Al 2.10 1.22 1.96; Al 0.00 0.00 3.96; Ru 2.11 -1.22 3.22; Ru -2.12 -1.22 3.22; Ru 0.00 2.44 3.22; Al 2.12 1.22 -3.38; Al -2.12 1.22 -3.38; Al 0.00 -2.45 -3.38; Al -4.22 0.00 0.05; Al -2.11 -3.65 0.05; Ru 0.00 2.42 -4.23; Ru 2.09 -1.21 -4.23; Ru -2.09 -1.21 -4.23; Ru 4.22 0.00 -2.50; Ru 2.11 3.65 -2.50; Ru -2.11 3.65 -2.50; Ru -4.22 -2.44 -0.65; Ru 4.22 2.43 0.86; Al 4.22 2.44 -1.77; Al 0.00 0.00 -5.19; Ru 2.11 1.22 4.61; Ru 0.00 -2.44 4.61; Ru -2.11 1.22 4.61; Al -4.22 -2.43 2.00; Al 4.22 0.00 3.98; Al 2.11 -3.65 3.98; Al -2.11 -3.65 3.98; Ru 4.22 2.44 3.20; Al -4.22 -2.44 -3.38; Al 2.11 -1.22 5.78; Al -2.11 -1.22 5.78; Al 0.00 2.44 5.78; Ru 4.22 2.43 -4.26; Ru 2.11 1.22 -6.00; Ru -2.11 1.22 -6.00; Ru 0.00 -2.44 -6.00; Ru 0.00 0.00 6.50; Al -2.10 3.65 -5.12; Al -4.22 -0.01 -5.12; Al -2.11 -3.65 -5.12; Ru -4.22 -2.43 4.63; Al 0.00 2.43 -6.73; Al 2.11 -1.22 -6.73; Al -2.11 -1.22 -6.73; Al -6.32 -3.65 0.05; Al 4.22 2.44 5.77; Ru -4.22 -2.44 -5.99; Ru 4.22 0.00 6.51; Ru 2.11 3.65 6.51; Al 2.11 1.22 7.38; Al 0.00 -2.43 7.38; Al -2.11 1.22 7.38; Ru 0.00 0.00 -7.87; Al 4.22 2.43 -6.74; Ru 0.00 2.43 8.26; Ru 2.11 -1.22 8.26; Ru -2.11 -1.22 8.26; Al -4.22 -2.44 7.38; Al 2.11 1.22 -8.52; Al -2.11 1.22 -8.52; Al 0.00 -2.44 -8.52; Ru 2.11 3.65 -7.86; Ru -2.11 3.65 -7.86; Ru -4.22 -0.01 -7.86; Al 0.00 0.00 9.13; Ru 4.22 2.43 8.26; Ru 0.00 2.43 -9.32; Ru 2.11 -1.22 -9.32; Ru -2.11 -1.22 -9.32; Ru 6.33 3.65 6.51; Al -4.22 -2.44 -8.52; Al 2.11 3.65 9.14; Al -4.22 0.00 9.14; Ru 2.11 1.22 10.00; Ru -2.11 1.21 10.00; Ru 0.00 -2.44 10.01; Al 0.00 0.00 -10.48; Ru 4.22 2.43 -9.32; Al 0.00 2.43 10.74; Al 2.11 -1.22 10.74; Al -2.11 -1.22 10.74; Ru -4.22 -2.44 10.00; Al 2.11 3.65 -10.48; Al -2.11 3.65 -10.48; Al -4.22 0.00 -10.48; Al 6.33 3.65 9.14; Al 4.22 2.43 10.74; Ru 0.00 0.00 11.88; Ru 0.00 2.43 -11.64; Ru 2.11 -1.22 -11.64; Ru -2.11 -1.22 -11.64; Ru 2.11 3.65 11.88; Ru -2.11 3.65 11.88; Ru -4.22 0.00 11.88; Ru 4.22 2.43 -11.64; Al 2.11 1.22 -12.44; Al -2.11 1.22 -12.44; Al 0.00 -2.44 -12.44; Al -4.22 -2.44 -12.44"}, "run_times": ["relaxations with the learned potential PET-MAD, which propose the guest's sites, 3 runs (112 to 128 atoms): 54 to 68 s each on 16 vCPUs (AMD EPYC).", "r²SCAN relaxation, 11 runs (112 to 128 atoms): 88 to 2,906 s each on 8 vCPUs (AMD EPYC, Intel Xeon).", "r²SCAN single point, with a search for lower electronic states, in the DFT code (128 atoms): 162 s on 16 vCPUs (AMD EPYC).", "r²SCAN single point, with a search for lower electronic states, in the DFT code, 2 runs (112 to 128 atoms): 51 to 79 s each on one H200.", "PBEsol stresses of the perfect crystal, for its lattice, in the DFT code (2 atoms): 5 s on 16 vCPUs (AMD EPYC).", "PBEsol single point, with a search for lower electronic states, in the DFT code, 3 runs (112 to 128 atoms): 17 to 33 s each on one H200.", "RPBE stresses of the perfect crystal, for its lattice, in the DFT code (2 atoms): 5 s on 16 vCPUs (AMD EPYC).", "RPBE single point, with a search for lower electronic states, in the DFT code, 4 runs (112 to 128 atoms): 21 to 77 s each on one H100.", "r²SCAN single point, with a search for lower electronic states, in the DFT code, 3 runs (112 atoms): 793 to 1,122 s each on 8 vCPUs (AMD EPYC, Intel Xeon).", "PBEsol single point, with a search for lower electronic states, in the DFT code, 2 runs (112 atoms): 312 to 334 s each on 8 vCPUs (AMD EPYC).", "RPBE single point, with a search for lower electronic states, in the DFT code, 2 runs (112 atoms): 357 to 475 s each on 8 vCPUs (AMD EPYC, Intel Xeon).", "r²SCAN single point, with a search for lower electronic states, in the DFT code, 2 runs (112 atoms): 84 to 100 s each on one H100.", "PBEsol single point, with a search for lower electronic states, in the DFT code, 2 runs (112 atoms): 32 to 33 s each on one H100.", "RPBE single point, with a search for lower electronic states, in the DFT code (112 atoms): 56 s on one H200."]}